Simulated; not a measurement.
{"formula": "SnW2O8", "space_group": "P2/c", "property": "relaxed structure and formation energy", "method": {"name": "r²SCAN", "program": "our DFT code", "known_error": "On oxides and halides in our tests, it missed measured formation enthalpies by 0.07 eV per atom and volumes by 1% on average. Its competing phases and elements may have used one too. Put on one zero, their energies agreed within 0.13 meV per atom in nine of ten, but about one magnetic run in fifty ended in another state."}, "notes": ["A learned potential took the relaxation's first steps, and DFT finished it. No distortion of lower symmetry was looked for, except any that an order of spins or orbitals brings, so the crystal may be unstable against one.", "The values with spin–orbit coupling rest on a further run, with no atom moved. All the others leave it out. In our tests on six compounds, our DFT code and VASP differed by 0.01 eV per atom on average in the coupling's effect on the formation energy.", "The hull is built from a list of measured and predicted phases of these elements, in the same method. Most of those were relaxed by a learned potential and then loosely by DFT, which in a few left the potential's cell as it was.", "In our tests the cohesive energies of 22 transition metals missed by 0.4 eV per atom on average, and a compound carries its elements' errors in proportion.", "A label such as O1 counts that element's sites, in the structure's order.", "The formation energy is relative to grey Sn, bcc W and O₂ molecules.", "The relaxed crystal is itself among the listed phases, one from the Materials Project.", "In a wide-gap oxide of Ti, V, Nb, Ta, Mo or W, the gap in r²SCAN is typically 0 to 15% below the measured edge of absorption, by our tests."], "structure": {"cell": {"a": 4.945, "b": 5.819, "c": 10.592, "beta": 117.32}, "sites": [["Sn", "2e", 0, 0.1704, 0.25], ["W", "4g", 0.2228, 0.3216, 0.9844], ["O", "4g", 0.1675, 0.3926, 0.6118], ["O", "4g", 0.2199, 0.157, 0.129], ["O", "4g", 0.2574, 0.0999, 0.8769], ["O", "4g", 0.3194, 0.3963, 0.3948]], "relaxed_in": "r²SCAN", "before_relaxation": {"source": "a calculated one from the Alexandria database", "space_group": "P2/c", "cell": {"a": 5.085, "b": 5.881, "c": 10.788, "beta": 117.67}, "sites": [["Sn", "2e", 0, 0.1592, 0.25], ["W", "4g", 0.2267, 0.3309, 0.9916], ["O", "4g", 0.1719, 0.3961, 0.6103], ["O", "4g", 0.2207, 0.153, 0.1321], ["O", "4g", 0.2507, 0.1062, 0.88], ["O", "4g", 0.319, 0.3932, 0.3943]]}}, "values": {"formation_energy_eV_per_atom": -2.125, "energy_above_hull_meV_per_atom": 67, "cohesive_energy_eV_per_atom": 5.94, "band_gap_eV": 3.32, "gap_is_direct": false, "least_direct_gap_eV": 3.39, "density_g_per_cm3": 7.54, "volume_Å3_per_atom": 12.31, "magnetic_order": "none", "formation_energy_with_spin_orbit_eV_per_atom": -2.112, "band_gap_with_spin_orbit_eV": 3.31, "least_direct_gap_with_spin_orbit_eV": 3.38, "dimensions_of_bonding": 3, "is_polar": false, "nearest_neighbours_Å": {"W–O": 1.77, "Sn–O": 2.03}, "neighbours": {"Sn": "6 O (2 at 2.03, 2 at 2.08 and 2 at 2.09 Å) [SnO₆ octahedron, angles 82 to 102°]", "W": "6 O (3 at 1.77 to 1.81 and 3 at 2.06 to 2.24 Å) [WO₆ octahedron, uneven bonds, angles 72 to 102°]", "O1": "2 W at 1.77 and 2.24 Å (103° apart)", "O2": "1 W at 1.81 Å and 1 Sn at 2.03 Å (W–O–Sn 137°)", "O3": "1 W at 1.78 Å and 1 Sn at 2.08 Å (W–O–Sn 139°)", "O4": "2 W at 2.06 and 2.07 Å and 1 Sn at 2.09 Å"}, "shortest_distances_of_other_pairs_Å": {"W–W": 3.15, "Sn–W": 3.57}, "lowest_mixture_of_other_formulas": [{"formula": "WO3", "space_group": "Pbcn", "share_of_atoms": 0.727, "formation_energy_eV_per_atom": -2.313, "structure_is_from": "the Materials Project"}, {"formula": "SnO2", "space_group": "P4_2/mnm", "share_of_atoms": 0.273, "formation_energy_eV_per_atom": -1.869, "structure_is_from": "the Materials Project"}], "energy_above_that_mixture_meV_per_atom": 67}, "notes_on_the_results": {"notes": ["Through its 6 O, Sn shares corners with 8 W. Through its 6 O, W shares edges with 2 W, and corners with 4 Sn.", "Learned potentials relaxed some other structures of this formula and put them higher, and DFT didn't calculate them. The nearest is in space group P-1, and is estimated to lie about 70 meV per atom higher.", "No moments survive from a start with parallel spins.", "The band gap is indirect, from Γ to the zone-boundary point k = (0.5, 0, 0). The least direct gap lies at the zone-boundary point k = (0.5, 0, 0). Here k is in the reciprocal axes of the conventional cell."]}, "run_times": {"relaxation_and_ground_state": ["The learned potential PET-MAD, first guess at the structure, which DFT may not use (22 atoms): 11 s on 4 vCPUs (Intel Xeon).", "Our DFT code, r²SCAN single point, 3 runs (22 atoms): from 9 s (24 k-points) to 30 s (144 k-points) on 4 vCPUs, summing to 52 s.", "Our DFT code, r²SCAN relaxation (22 atoms, 36 k-points, 7 steps): 11 s on 16 vCPUs (Intel Xeon).", "Our DFT code, r²SCAN single point with band energies, 2 runs (22 atoms, 36 k-points): 6 s (bands at 31 k-points) and 12 s (bands at 94 k-points) on 16 vCPUs (AMD EPYC).", "Our DFT code, r²SCAN single point with band energies (22 atoms, 36 k-points, bands at 20 k-points): 17 s on 4 vCPUs (AMD EPYC).", "Our DFT code, r²SCAN+SOC single point with band energies (22 atoms, 24 k-points, bands at 13 k-points): 16 s on 16 vCPUs (AMD EPYC).", "Together these used 17 vCPU-minutes."]}}